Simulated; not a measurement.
{"material": "amorphous Al₀.₈Hf₀.₂O₁.₁₆N₀.₂₉ on GaN", "family": "amorphous insulators on GaN and silicon carbide", "design": {"channel": "GaN", "host": "Al", "guest": "Hf", "share": 0.2, "nitrogen": 0.2}, "what": "one cell of amorphous Al₀.₈Hf₀.₂O₁.₁₆N₀.₂₉", "formula": "Al40Hf10N14O59", "method": "Quenched from the melt with the learned potential PET-MAD, which also gave the vibrations, and relaxed with its cell in r²SCAN (our DFT code). The gap with vibrations is from one snapshot, so its difference from the gap at rest is noisy. A gap is at Γ. It passes over one filled level for every 20 anions, and up to as many empty ones that are spread over fewer than ten atoms. The optical permittivity is from r²SCAN in VASP.", "check_against_measurements": {"summary": "Barriers for holes were compared with 18 photoemission values from three groups, mostly of simple oxides on GaN. A change of insulator within one group's values was 0.63 eV off, against 1.03 eV for predicting no change, but among the metal oxides alone it was hardly better than predicting no change. Barriers for electrons failed the same check (1.6 eV off, no better than no change), and oxynitrides, the interface's own dipole and the other properties are unchecked.", "properties": {"barrier for holes": {"bar": "missed, with an error in a change of 0.63 eV, where 0.5 was allowed and predicting no change gives 1.03", "least_change_taken_as_resolved": "0.65 eV"}}, "failed": {"barrier for electrons": "an error in a change of 1.63 eV, against a bar of 0.50 and 1.60 for predicting no change"}}, "known_limit": "Against 12 measured cases on GaN and SiC, ten of this method's conduction edges were within about 0.8 eV, as often high as low. MgO's was about 3 eV too low, and that of an oxide of Al and Ti 1.5 eV too high. So a change in the barrier for electrons between insulators was no better than predicting none.", "caveats": ["By our own rule, a cell is partly crystallised if its cations' strongest Bragg peak is over half a perfect crystal's. Glassy ones have 0.15 to 0.4 of it, and some lie between.", "The hybrid's gaps of these glasses can miss those of real films by about 2 eV either way. Silica's is 9.9 eV against a measured 8.9 (Afanas'ev and Stesmans, 2000), and MgO's barriers on GaN are 2.3 eV for holes and 0.1 for electrons, against a measured 1.2 and 2.8 (Supardan and colleagues, 2019)."], "quench_ps": 14.1, "partly_crystallised": false, "gap_ev": {"r2scan": 4.253, "hse06": 5.142, "dielectric_dependent_pbe0": 6.346, "dielectric_dependent_pbe0_with_vibrations": 6.036}, "cations": {"Al": {"anions_around": 4.275, "median_bond_angstrom": 1.813}, "Hf": {"anions_around": 6.3, "median_bond_angstrom": 2.137}}, "largest_force_left_ev_angstrom": 0.032, "structure_from_learned_potential": {"lattice_angstrom": [[11.357, 0.0, 0.0], [0.0, 11.357, 0.0], [0.0, 0.0, 11.357]], "sites_fractional": [["Hf", 0.6154, 0.8729, 0.2373], ["O", 0.4245, 0.7719, 0.656], ["N", 0.7074, 0.9657, 0.4152], ["O", 0.0065, 0.7761, 0.2176], ["O", 0.8557, 0.3585, 0.6161], ["O", 0.896, 0.9561, 0.1108], ["O", 0.8656, 0.1223, 0.4895], ["Al", 0.4868, 0.3684, 0.7433], ["N", 0.7002, 0.2166, 0.2921], ["O", 0.374, 0.9784, 0.0567], ["O", 0.3761, 0.4776, 0.7504], ["N", 0.9891, 0.738, 0.7513], ["N", 0.2001, 0.1788, 0.7606], ["N", 0.361, 0.0133, 0.738], ["Al", 0.3927, 0.526, 0.906], ["O", 0.5486, 0.2749, 0.1083], ["Al", 0.2731, 0.7713, 0.6731], ["Al", 0.4152, 0.3086, 0.0303], ["Hf", 0.1781, 0.0008, 0.7153], ["Hf", 0.085, 0.2633, 0.1466], ["O", 0.0311, 0.9657, 0.593], ["Al", 0.9734, 0.216, 0.4259], ["Al", 0.7311, 0.9997, 0.752], ["Al", 0.8841, 0.7952, 0.1122], ["Al", 0.5218, 0.9781, 0.9956], ["Hf", 0.0269, 0.9976, 0.2326], ["Al", 0.4159, 0.1017, 0.6091], ["O", 0.7522, 0.6388, 0.7343], ["O", 0.9413, 0.7507, 0.9736], ["Al", 0.1344, 0.7213, 0.1426], ["Al", 0.1804, 0.2817, 0.6251], ["Al", 0.0991, 0.2749, 0.8443], ["O", 0.3155, 0.6521, 0.9306], ["O", 0.9513, 0.8993, 0.3888], ["Hf", 0.6499, 0.2358, 0.8857], ["Hf", 0.8637, 0.4928, 0.4782], ["Al", 0.8566, 0.9643, 0.4947], ["O", 0.6513, 0.2322, 0.5186], ["O", 0.1708, 0.9574, 0.3459], ["O", 0.409, 0.5811, 0.5151], ["Al", 0.4829, 0.7215, 0.4938], ["O", 0.1084, 0.3819, 0.7268], ["Al", 0.9552, 0.4196, 0.7255], ["N", 0.6448, 0.3886, 0.7446], ["Hf", 0.3566, 0.0056, 0.376], ["O", 0.9838, 0.5274, 0.6072], ["Al", 0.4668, 0.8926, 0.7497], ["N", 0.7507, 0.757, 0.1956], ["O", 0.5949, 0.9602, 0.6955], ["N", 0.5512, 0.6511, 0.3471], ["Al", 0.6208, 0.3294, 0.3948], ["Al", 0.7241, 0.287, 0.6464], ["O", 0.9413, 0.2919, 0.8415], ["Al", 0.7219, 0.1254, 0.421], ["Al", 0.0522, 0.6618, 0.6206], ["O", 0.7466, 0.4225, 0.2118], ["O", 0.4452, 0.2255, 0.7042], ["O", 0.1515, 0.8195, 0.0202], ["O", 0.4876, 0.8581, 0.899], ["Al", 0.307, 0.5186, 0.6151], ["O", 0.7366, 0.6437, 0.9502], ["O", 0.8885, 0.587, 0.3239], ["Al", 0.4126, 0.7133, 0.2516], ["Al", 0.6451, 0.4058, 0.1011], ["O", 0.3099, 0.1472, 0.251], ["O", 0.2296, 0.8821, 0.5719], ["O", 0.3282, 0.1898, 0.9914], ["O", 0.414, 0.8211, 0.3786], ["Al", 0.8403, 0.2978, 0.2417], ["Al", 0.6152, 0.9267, 0.5402], ["O", 0.7271, 0.1585, 0.7417], ["O", 0.3477, 0.5644, 0.2693], ["O", 0.8414, 0.6883, 0.5015], ["O", 0.4826, 0.3407, 0.8978], ["O", 0.5391, 0.5775, 0.9021], ["Al", 0.7556, 0.7403, 0.6175], ["O", 0.6947, 0.4651, 0.435], ["O", 0.7694, 0.9545, 0.8897], ["Al", 0.3682, 0.1476, 0.8319], ["O", 0.0983, 0.242, 0.5024], ["Al", 0.4546, 0.5196, 0.3747], ["N", 0.5029, 0.7736, 0.1182], ["O", 0.7695, 0.1781, 0.9977], ["Al", 0.596, 0.1374, 0.1958], ["O", 0.2071, 0.6339, 0.6459], ["O", 0.133, 0.5722, 0.1293], ["O", 0.219, 0.836, 0.8043], ["Hf", 0.7062, 0.595, 0.2719], ["O", 0.524, 0.1078, 0.9035], ["Al", 0.2875, 0.0919, 0.1067], ["O", 0.5052, 0.0373, 0.279], ["N", 0.6413, 0.0034, 0.1061], ["Al", 0.5994, 0.6665, 0.0257], ["N", 0.808, 0.9021, 0.6409], ["O", 0.9045, 0.5049, 0.8575], ["Al", 0.7822, 0.0255, 0.0238], ["O", 0.0344, 0.9594, 0.8247], ["O", 0.2039, 0.3596, 0.2391], ["N", 0.4662, 0.3601, 0.369], ["O", 0.7217, 0.3982, 0.9643], ["N", 0.3165, 0.1429, 0.4914], ["O", 0.925, 0.3353, 0.1066], ["O", 0.6184, 0.7719, 0.5513], ["O", 0.3494, 0.4463, 0.0457], ["Al", 0.9514, 0.8902, 0.7098], ["Al", 0.94, 0.7309, 0.3723], ["Al", 0.1061, 0.8859, 0.4732], ["Al", 0.8827, 0.3768, 0.9591], ["O", 0.1327, 0.0849, 0.1121], ["Al", 0.8695, 0.664, 0.8581], ["O", 0.2726, 0.3849, 0.5468], ["N", 0.9734, 0.163, 0.2686], ["Hf", 0.3372, 0.801, 0.0094], ["O", 0.908, 0.3505, 0.3776], ["O", 0.4801, 0.9961, 0.5141], ["Hf", 0.3045, 0.284, 0.387], ["Al", 0.6785, 0.5322, 0.836], ["Al", 0.0717, 0.8123, 0.8862], ["O", 0.127, 0.3088, 0.9889], ["O", 0.5949, 0.5474, 0.1283], ["Al", 0.2546, 0.4933, 0.1662], ["O", 0.0658, 0.7311, 0.4757], ["O", 0.28, 0.7652, 0.1818]]}, "structure_after_r2scan": {"lattice_angstrom": [[11.639, -0.187, 0.13], [-0.187, 11.313, 0.018], [0.13, 0.018, 11.075]], "sites_fractional": [["Hf", 0.6109, 0.8696, 0.2422], ["O", 0.4222, 0.7779, 0.6507], ["N", 0.7026, 0.9649, 0.4128], ["O", 0.0046, 0.7774, 0.2156], ["O", 0.8564, 0.356, 0.617], ["O", 0.8937, 0.9588, 0.1092], ["O", 0.8589, 0.1214, 0.4904], ["Al", 0.4887, 0.3725, 0.7425], ["N", 0.7006, 0.2165, 0.2888], ["O", 0.3696, 0.9767, 0.061], ["O", 0.3758, 0.4745, 0.752], ["N", 0.9897, 0.7388, 0.7491], ["N", 0.2011, 0.1808, 0.7605], ["N", 0.3606, 0.0153, 0.7411], ["Al", 0.3958, 0.5257, 0.9082], ["O", 0.5497, 0.2735, 0.1082], ["Al", 0.2737, 0.7754, 0.6613], ["Al", 0.4168, 0.3099, 0.0373], ["Hf", 0.1804, 0.0033, 0.7142], ["Hf", 0.0827, 0.2689, 0.1464], ["O", 0.0419, 0.9667, 0.5955], ["Al", 0.969, 0.2177, 0.4271], ["Al", 0.7334, 0.0005, 0.7505], ["Al", 0.8826, 0.797, 0.112], ["Al", 0.5169, 0.9772, 0.0007], ["Hf", 0.0243, 0.0002, 0.2285], ["Al", 0.414, 0.1067, 0.6089], ["O", 0.7557, 0.6365, 0.7315], ["O", 0.9424, 0.7479, 0.9743], ["Al", 0.1341, 0.7182, 0.1492], ["Al", 0.1786, 0.278, 0.62], ["Al", 0.1003, 0.2769, 0.8433], ["O", 0.3172, 0.6482, 0.9287], ["O", 0.9492, 0.9027, 0.3892], ["Hf", 0.6443, 0.2368, 0.889], ["Hf", 0.8625, 0.4947, 0.4771], ["Al", 0.8468, 0.9628, 0.4885], ["O", 0.65, 0.2305, 0.519], ["O", 0.1682, 0.9581, 0.3369], ["O", 0.4124, 0.577, 0.5217], ["Al", 0.4876, 0.7173, 0.4977], ["O", 0.1089, 0.3824, 0.7204], ["Al", 0.9586, 0.4164, 0.7229], ["N", 0.6437, 0.3902, 0.7416], ["Hf", 0.3527, 0.0008, 0.3789], ["O", 0.984, 0.5284, 0.603], ["Al", 0.4644, 0.8981, 0.7487], ["N", 0.7485, 0.7617, 0.1993], ["O", 0.5977, 0.9601, 0.6975], ["N", 0.553, 0.6495, 0.3495], ["Al", 0.6223, 0.3296, 0.3941], ["Al", 0.7233, 0.2878, 0.6459], ["O", 0.9463, 0.29, 0.8422], ["Al", 0.7202, 0.1261, 0.4206], ["Al", 0.0556, 0.662, 0.6192], ["O", 0.7483, 0.4246, 0.2122], ["O", 0.4444, 0.2295, 0.7044], ["O", 0.1551, 0.812, 0.0202], ["O", 0.4824, 0.8597, 0.8991], ["Al", 0.3033, 0.5158, 0.6185], ["O", 0.7371, 0.6432, 0.9514], ["O", 0.89, 0.5875, 0.3187], ["Al", 0.4121, 0.7101, 0.2532], ["Al", 0.6468, 0.4057, 0.1038], ["O", 0.3161, 0.1441, 0.2525], ["O", 0.2359, 0.8858, 0.5559], ["O", 0.3289, 0.1919, 0.9924], ["O", 0.4265, 0.8208, 0.3778], ["Al", 0.8391, 0.3008, 0.2394], ["Al", 0.6058, 0.9281, 0.539], ["O", 0.7246, 0.1602, 0.7439], ["O", 0.3495, 0.5607, 0.2765], ["O", 0.8342, 0.691, 0.4947], ["O", 0.4845, 0.3438, 0.9008], ["O", 0.5407, 0.5784, 0.9004], ["Al", 0.7542, 0.7434, 0.6171], ["O", 0.696, 0.4646, 0.4401], ["O", 0.7762, 0.9553, 0.8879], ["Al", 0.3675, 0.1504, 0.8349], ["O", 0.0942, 0.2363, 0.5002], ["Al", 0.4572, 0.5163, 0.3775], ["N", 0.501, 0.769, 0.117], ["O", 0.7646, 0.1813, 0.9993], ["Al", 0.5959, 0.1355, 0.1955], ["O", 0.2076, 0.6345, 0.6379], ["O", 0.1353, 0.5677, 0.1421], ["O", 0.2152, 0.8335, 0.7956], ["Hf", 0.7065, 0.5966, 0.2757], ["O", 0.5209, 0.1077, 0.9071], ["Al", 0.2848, 0.0909, 0.1077], ["O", 0.5025, 0.0361, 0.2801], ["N", 0.6393, 0.0002, 0.1058], ["Al", 0.5999, 0.6653, 0.027], ["N", 0.8138, 0.9027, 0.6421], ["O", 0.9054, 0.5028, 0.8555], ["Al", 0.7806, 0.0272, 0.0246], ["O", 0.0403, 0.9584, 0.8297], ["O", 0.2068, 0.3543, 0.2423], ["N", 0.4714, 0.357, 0.3681], ["O", 0.7219, 0.3997, 0.9626], ["N", 0.3117, 0.1396, 0.4947], ["O", 0.9262, 0.338, 0.1047], ["O", 0.6188, 0.773, 0.5561], ["O", 0.3529, 0.4468, 0.0517], ["Al", 0.9542, 0.8935, 0.7124], ["Al", 0.9386, 0.7325, 0.3706], ["Al", 0.1053, 0.8896, 0.4695], ["Al", 0.8786, 0.3731, 0.9571], ["O", 0.1337, 0.0922, 0.1114], ["Al", 0.8714, 0.6613, 0.8565], ["O", 0.2717, 0.3837, 0.5414], ["N", 0.9706, 0.1622, 0.2672], ["Hf", 0.3373, 0.7968, 0.0105], ["O", 0.9074, 0.3517, 0.3764], ["O", 0.4782, 0.0004, 0.5167], ["Hf", 0.3098, 0.2804, 0.3838], ["Al", 0.6786, 0.5316, 0.8356], ["Al", 0.0738, 0.8092, 0.8854], ["O", 0.133, 0.3158, 0.9878], ["O", 0.5963, 0.5452, 0.1321], ["Al", 0.2557, 0.4926, 0.172], ["O", 0.0617, 0.7344, 0.4727], ["O", 0.2799, 0.7593, 0.188]]}, "run_times": ["r²SCAN and HSE06 on the channel's crystal in our DFT code (4 atoms): 11 s on 16 vCPUs (Intel Xeon).", "melt, quench and vibrations of the glass with PET-MAD, 6 runs (123 atoms): 2,396 to 3,025 s each on 4 vCPUs (AMD EPYC).", "r²SCAN relaxation of the glass in our DFT code, 6 runs (123 atoms): 190 to 722 s each on 16 vCPUs (Intel Xeon).", "levels of the glass in our DFT code, once with HSE06 and twice with dielectric-dependent PBE0, 6 runs (123 atoms): 408 to 781 s each on 16 vCPUs (Intel Xeon).", "melt and quench of the insulator on the channel with PET-MAD, 10 runs (299 atoms): 729 to 2,832 s each on 16 vCPUs (AMD EPYC, Intel Xeon).", "r²SCAN relaxation of the stack in our DFT code, 10 runs (389 atoms): 439 to 1,139 s each on 16 vCPUs (AMD EPYC, Intel Xeon)."]}